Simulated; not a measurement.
{"formula": "Mg14InBi", "space_group": "P-6m2", "property": "electric field gradients and quadrupole couplings", "method": {"name": "r²SCAN", "program": "dft", "known_error": "In our tests on 74 crystals, 83 quadrupole couplings of various elements lay typically 10% from the measured ones, and within 25% four times in five, though small ones can be far off."}, "notes": ["The gradients are for atoms at rest. Vzz is the tensor's principal value of largest size. A coupling is the size of eQVzz/h, for the isotope's tabulated quadrupole moment Q (Stone, IAEA, INDC(NDS)-0833, 2021, and for Bi arXiv:2503.19488). A site's number counts its element's sites in the structure's order. The gradients are calculated with harder PAW data than usual, which can change the gradients at elements other than Bi by about a tenth.", "Spin–orbit coupling is left out, which can move the gradients at and beside In and Bi. In our tests it moved some heavy elements' by next to nothing, and Bi's in Bi₂Se₃ by over half."], "caution": "Some of these results are doubtful; see the notes after them.", "values": {"sites": {"Mg1": {"Vzz_1e21_V_per_m2": 0.11, "asymmetry": 0.0, "isotope": "25Mg", "quadrupole_coupling_size_MHz": 0.514, "highest_NQR_line_MHz": 0.154}, "Mg2": {"Vzz_1e21_V_per_m2": 0.32, "asymmetry": 0.61, "isotope": "25Mg", "quadrupole_coupling_size_MHz": 1.56, "highest_NQR_line_MHz": 0.441}, "Mg3": {"Vzz_1e21_V_per_m2": 0.84, "asymmetry": 0.37, "isotope": "25Mg", "quadrupole_coupling_size_MHz": 4.06, "highest_NQR_line_MHz": 1.19}, "Mg4": {"Vzz_1e21_V_per_m2": -0.49, "asymmetry": 0.98, "isotope": "25Mg", "quadrupole_coupling_size_MHz": 2.34, "highest_NQR_line_MHz": 0.62}, "In": {"Vzz_1e21_V_per_m2": null}, "Bi": {"Vzz_1e21_V_per_m2": 16.0, "asymmetry": 0.0, "Vzz_axis": "along c", "isotope": "209Bi", "quadrupole_coupling_size_MHz": 164, "highest_NQR_line_MHz": 27.3}}}, "structure": {"cell": {"a": 6.378, "c": 10.414}, "sites": [["Mg", "2g", 0, 0, 0.2506], ["Mg", "3j", 0.8342, 0.1658, 0], ["Mg", "3k", 0.8338, 0.1662, 0.5], ["Mg", "6n", 0.5027, 0.4973, 0.2458], ["In", "1c", "1/3", "2/3", 0], ["Bi", "1d", "1/3", "2/3", 0.5]], "relaxed_in": "r²SCAN", "starting_structure": "a calculated one, made by putting other elements into a structure from the Materials Project or the Crystallography Open Database and relaxing it with the learned potential PET-OMat"}, "ground_state": {"method": "r²SCAN", "program": "dft", "energy_above_hull_meV_per_atom": 39, "magnetic_order": "none"}, "notes_on_the_results": {"notes": ["In 10²¹ V/m², Vzz comes out as +0.55 (asymmetry 0.00) at In. That isn't given as a value, since it changes much with the k-points.", "At Bi, a coarser mesh of k-points changes the gradient by 7%.", "By Löwdin's projections, Bi's p orbital along the axis of Vzz holds 1.51 electrons, and the two across it 1.57 each on average. These counts move charge from anions to cations, so they compare only between sites with like neighbours, and to about 0.03 electron. In our tests an imbalance of under 0.2 electron followed the gradient poorly.", "At Mg1, Mg2, Mg3 and Mg4, a coarser mesh of k-points may change the gradient by up to a quarter, or by 0.04 × 10²¹ V/m² where it is small.", "Where the asymmetry is near 1, Vzz's sign and axis say little.", "The remaining notes are on the crystal's structure and ground state.", "Another structure of this formula, one from Alexandria in space group P4/mmm, lies 7 meV per atom below the crystal."]}, "run_times": {"this_property": ["r²SCAN single point with electric field gradients (16 atoms, 600 k-points, 800 eV cutoff): 48 s on 16 vCPUs (AMD EPYC).", "r²SCAN single point with electric field gradients (16 atoms, 320 k-points, 800 eV cutoff): 85 s on 4 vCPUs (AMD EPYC).", "r²SCAN single point (16 atoms, 847 k-points): 26 s on 16 vCPUs (AMD EPYC).", "Together these used 25 vCPU-minutes."]}}